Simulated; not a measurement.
{"formula": "Nd3TaO7", "space_group": "C222_1", "property": "Bader charges", "method": {"name": "r²SCAN, with Bader's analysis of the density", "program": "our DFT code", "known_error": "In our tests on ten compounds of lanthanides with 4f in the core, our DFT code's charge on the lanthanide was 0.03 to 0.08 e higher than VASP's, and no other element's differed by more."}, "notes": ["Sites are numbered by element in the order of the structure's list, and are given only where an element's atoms differ by 0.05 e or more.", "A Bader charge is not an oxidation state: in a salt it's usually smaller, and in an alloy it also counts how the atoms share the space.", "Our own script averages the atoms' charges, and gives any maximum of the density on a bond between two like atoms of a non-metal or metalloid to those atoms.", "The values leave out spin–orbit coupling.", "The remaining notes are on the crystal's structure and ground state.", "Nd is calculated as trivalent, with its 4f electrons held in the core, so their moment and levels are left out. Its PAW file is pslibrary's, regenerated with an added f projector that was set by agreement with VASP.", "The gap in r²SCAN is usually too narrow, but the 4f levels that are left out, above all Pr's and Tb's, can really lie inside a wide gap, and make the real one narrower still.", "With spin–orbit coupling a gap in r²SCAN is usually too narrow, so it needn't be nearer the real one than the gap without.", "The ground state's values with spin–orbit coupling are our DFT code's without it, plus the changes that VASP finds in r²SCAN, since our DFT code can't add it with our PAW files that hold 4f electrons in the core."], "caution": "The crystal's structure or ground state is in some doubt; see the notes after the results.", "structure": {"cell": {"a": 7.766, "b": 10.863, "c": 7.665}, "sites": [["Nd", "4a", -0.0335, 0, 0], ["Nd", "8c", 0.2326, 0.2689, 0.2588], ["Ta", "4a", 0.4985, 0, 0], ["O", "4b", 0, 0.1368, 0.25], ["O", "4b", 0, 0.442, 0.25], ["O", "4b", 0, 0.8704, 0.25], ["O", "8c", 0.1735, 0.3744, 0.5396], ["O", "8c", 0.1988, 0.3796, 0.9778]], "relaxed_in": "r²SCAN", "starting_structure": "a measured one from the Crystallography Open Database"}, "values": {"mean_charges_e": {"Nd": 2.22, "Ta": 3.03, "O": -1.38}, "charges_of_unlike_sites_e": {"O1": -1.42, "O2": -1.35, "O3": -1.44, "O4": -1.35, "O5": -1.38}, "mean_basin_volumes_Å3": {"Nd": 16.6, "Ta": 9.1, "O": 14.7}}, "ground_state": {"method": "r²SCAN", "program": "our DFT code", "energy_above_hull_meV_per_atom": 0, "magnetic_order_without_4f_moments": "none"}, "notes_on_the_results": {"notes": ["The remaining notes are on the crystal's structure and ground state.", "The ground state's band edges weren't searched for again with spin–orbit coupling, so its gap with that may be too wide."]}, "run_times": {"this_property": ["Our DFT code, r²SCAN single point with Bader charges (22 atoms, 128 k-points): 65 s on 4 vCPUs (AMD EPYC)."]}}